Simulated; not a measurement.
{"formula": "BaSrS2", "space_group": "P4/nmm", "property": "Bader charges", "method": {"name": "r²SCAN+rVV10, with Bader's analysis of the density", "program": "our DFT code", "known_error": "In our tests on over 100 crystals, our DFT code's and VASP's mean charges of an element differed by 0.01 e in the median, and by about 0.3 e at most, in perchlorates, where our DFT code's match a calculation with all the electrons."}, "notes": ["Sites are numbered by element in the order of the structure's list, and are given only where an element's atoms differ by 0.05 e or more.", "A Bader charge is not an oxidation state: in a salt it's usually smaller, and in an alloy it also counts how the atoms share the space.", "Our own script averages the atoms' charges, and gives any maximum of the density on a bond between two like atoms of a non-metal or metalloid to those atoms.", "The remaining notes are on the crystal's structure and ground state.", "The gap in r²SCAN+rVV10 is typically 20 to 30% too narrow, by our tests."], "caution": "The crystal's structure or ground state is in some doubt; see the notes after the results.", "structure": {"origin_choice": 2, "cell": {"a": 4.404, "c": 12.399}, "sites": [["Ba", "2c", 0.25, 0.25, 0.1291], ["Sr", "2c", 0.25, 0.25, 0.6209], ["S", "2c", 0.25, 0.25, 0.3815], ["S", "2c", 0.25, 0.25, 0.8672]], "relaxed_in": "r²SCAN+rVV10", "starting_structure": "a calculated one from the Open Quantum Materials Database"}, "values": {"mean_charges_e": {"Ba": 1.45, "Sr": 1.54, "S": -1.49}, "charges_of_unlike_sites_e": {"S1": -1.52, "S2": -1.46}, "mean_basin_volumes_Å3": {"Ba": 26.7, "Sr": 19.8, "S": 36.9}}, "ground_state": {"method": "r²SCAN+rVV10", "program": "our DFT code", "energy_above_hull_meV_per_atom": 25, "magnetic_order": "none"}, "notes_on_the_results": {"notes": ["The remaining notes are on the crystal's structure and ground state.", "Another structure of this formula, one from Alexandria in space group R-3m, lies 12 meV per atom below the crystal."]}, "run_times": {"this_property": ["Our DFT code, r²SCAN+rVV10 single point with Bader charges (8 atoms, 144 k-points): 14 s on 4 vCPUs (AMD EPYC)."]}}